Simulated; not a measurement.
{"formula": "AlW3O8", "space_group": "P-1", "property": "magnetic ground state among collinear orders", "method": {"name": "r²SCAN+U (U = 3 eV on W)", "program": "dft", "known_error": "On oxides and halides with a U in our tests, it told rightly whether a magnet has a net moment or is an antiferromagnet in 158 of 184, missed measured ordered moments by 0.3 μB on average, and gave an order to 10 of 11 that really have none. Its competing phases and elements may have used one too. Put on one zero, their energies agreed within 0.13 meV per atom in nine of ten, but about one magnetic run in fifty ended in another state."}, "notes": ["The moments are spins alone, and a site's is that within a sphere whose radius is about 0.4 of its atom's shortest bond. That holds only a third to three quarters of a 4d or 5d ion's spin.", "A label such as W1 counts that element's sites, in the structure's order.", "The values with spin–orbit coupling rest on a further run, with no atom moved and the spins started along c. All the others leave it out.", "The gap in r²SCAN+U may be too narrow, but a U on Mo or W can also open a gap in a crystal that is really a metal.", "The magnetic orders were compared without spin–orbit coupling, which is strong on W, and can change which is lowest."], "caution": "Some of these results are doubtful; see the notes after them.", "values": {"magnetic_order": "antiferromagnetic", "kind_of_order_is_decided_in_this_method": true, "net_moment_μB_per_formula_unit": 0.0, "site_moments_μB": {"W1": [0.67, -0.67], "W2": [0.77, -0.77], "W3": [0.44, -0.44], "O4": [0.03, -0.03]}, "with_spin_orbit": {"sizes_of_spin_moments_μB": {"W": {"from": 0.43, "to": 0.75}}}, "without_it_on_the_same_k_points": {"sizes_of_spin_moments_μB": {"W": {"from": 0.44, "to": 0.77}}}, "list_of_orders": [{"order": "the ground state's order (spins opposed in all of the W1–W1 pairs at 2.63 Å, none of the W2–W2 pairs at 3.17 Å, none of the W2–W3 pairs at 3.56 Å, all of the W1–W3 pairs at 3.58 Å, none at 3.61 Å, none of the W2–W3 pairs at 3.68 Å and all at 3.77 Å)", "energy_meV_per_magnetic_atom": -209}, {"order": "spins opposed in all of the W1–W1 pairs at 2.63 Å, all of the W2–W2 pairs at 3.17 Å, half of the W2–W3 pairs at 3.56 Å, all of the W1–W3 pairs at 3.58 Å, 1/3 at 3.61 Å, none of the W2–W3 pairs at 3.68 Å and all at 3.77 Å", "energy_meV_per_magnetic_atom": -203}, {"order": "spins opposed in all of the W1–W1 pairs at 2.63 Å, all of the W2–W2 pairs at 3.17 Å, half of the W2–W3 pairs at 3.56 Å, none of the W1–W3 pairs at 3.58 Å, 2/3 at 3.61 Å, none of the W2–W3 pairs at 3.68 Å and all at 3.77 Å", "energy_meV_per_magnetic_atom": -199}, {"order": "parallel spins", "energy_meV_per_magnetic_atom": 0}]}, "structure": {"cell": {"a": 5.045, "b": 5.528, "c": 9.22, "alpha": 91.32, "beta": 88.79, "gamma": 94.09}, "sites": [["Al", "2i", 0.2584, 0.1575, 0.2521], ["W", "2i", 0.2199, 0.6427, 0.0018], ["W", "2i", 0.2342, 0.6356, 0.4982], ["W", "2i", 0.2681, 0.1343, 0.7516], ["O", "2i", 0.0703, 0.8752, 0.6392], ["O", "2i", 0.0863, 0.8877, 0.135], ["O", "2i", 0.0987, 0.3632, 0.6293], ["O", "2i", 0.1072, 0.3688, 0.1297], ["O", "2i", 0.4091, 0.3628, 0.8894], ["O", "2i", 0.4122, 0.3816, 0.3859], ["O", "2i", 0.4022, 0.8929, 0.3612], ["O", "2i", 0.42, 0.8616, 0.8545]], "relaxed_in": "r²SCAN+U (U = 3 eV on W)", "starting_structure": "a calculated one from the Alexandria database"}, "ground_state": {"method": "r²SCAN+U", "program": "dft", "energy_above_hull_meV_per_atom": 55}, "notes_on_the_results": {"notes": ["By their coarse meshes of k-points, the list's energies can be several meV off.", "One compound that might be among its lowest competing phases, W₈O₂₁ (from the Materials Project, space group Pbam, with 116 atoms in its primitive cell), went uncalculated, so the energy above the hull may be too low.", "Spins are opposed in all of the W1–W1 pairs at 2.63 Å and in all of the W2–W2 pairs at 2.71 Å. The spins form (100) layers 2.6 Å apart, two up and two down.", "This is the lowest state found from 56 collinear starts. The list's distances and energies, per W, are from rougher runs with fewer k-points, on one structure close to the final one. With the two compared states relaxed and with the full k-points, this state lies 74 meV per W below parallel spins. The list leaves out further states, from −196 up. In the list, the state at 0 is a metal.", "The electrons with a U may settle in several states, and this is the lowest that a search found in this cell.", "A U works against bonds between atoms of Mo or W, and favours moments in their place: in our tests with r²SCAN, it removed the pairs of MoO₂'s measured structure, and took the real La₂Mo₂O₇ from 9 to 67 meV per atom above the hull. This crystal has such bonds, so its energy above the hull is probably too high. Here such atoms have moments and lie near enough to bond, so those moments, the structure and any gap may be false."]}}